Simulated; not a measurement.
{"formula": "Sr2Au5Ge3", "space_group": "Ibam", "property": "Bader charges", "method": {"name": "r²SCAN, with Bader's analysis of the density", "program": "our DFT code", "known_error": "In our tests on over 100 crystals, our DFT code's and VASP's mean charges of an element differed by 0.01 e in the median, and by about 0.3 e at most, in perchlorates, where our DFT code's match a calculation with all the electrons."}, "notes": ["Sites are numbered by element in the order of the structure's list, and are given only where an element's atoms differ by 0.05 e or more.", "A Bader charge is not an oxidation state: in a salt it's usually smaller, and in an alloy it also counts how the atoms share the space.", "Our own script averages the atoms' charges, and gives any maximum of the density on a bond between two like atoms of a non-metal or metalloid to those atoms.", "Electrons between the atoms, as in an electride, count as an atom's unless the density has a maximum there.", "The values leave out spin–orbit coupling."], "structure": {"cell": {"a": 10.572, "b": 12.826, "c": 6.431}, "sites": [["Sr", "8j", 0.2485, 0.1283, 0], ["Au", "4a", 0, 0, 0.25], ["Au", "8g", 0, 0.2416, 0.25], ["Au", "8j", 0.134, 0.387, 0], ["Ge", "4b", 0.5, 0, 0.25], ["Ge", "8j", 0.129, 0.8759, 0]], "relaxed_in": "r²SCAN", "starting_structure": "a calculated one from the Alexandria database"}, "values": {"mean_charges_e": {"Sr": 1.47, "Au": -0.69, "Ge": 0.18}, "charges_of_unlike_sites_e": {"Au1": -0.67, "Au2": -0.57, "Au3": -0.83, "Ge1": 0.21, "Ge2": 0.16}, "mean_basin_volumes_Å3": {"Sr": 18.9, "Au": 24.9, "Ge": 18.6}}, "ground_state": {"method": "r²SCAN", "program": "our DFT code", "energy_above_hull_meV_per_atom": 13, "magnetic_order": "none"}, "run_times": {"this_property": ["Our DFT code, r²SCAN single point with Bader charges (20 atoms, 256 k-points): 59 s on 16 vCPUs (Intel Xeon)."]}}